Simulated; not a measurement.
{"formula": "Sc2Se3", "space_group": "C2/m", "property": "point defect", "of": {"defect": "interstitial H"}, "method": {"name": "r²SCAN supercell at one k-point, searched from several starting structures in PBEsol, corrected for its size, and set against HSE06's band edges", "program": "VASP 6.6.1, with our DFT code for the band edges and the permittivity, and pydefect 0.10.1 for the correction", "known_error": "Hydrogen's levels were 0.07 eV from measured ones on average in eight semiconductors; formation energies were 0.5 eV off for Schottky and Frenkel pairs, nearly all in halides, and a like calculation of neutral oxygen vacancies was 0.8 eV off."}, "notes": ["Charges from +1 to −1 were calculated, in a supercell of 50 atoms whose images lie 10.9 Å apart. There, at one mean-value k-point, away from Γ, VASP relaxed twelve defect structures with PBEsol, and then, with r²SCAN, the best at each charge that the defect held. A relaxation stops, often at its first step in the second functional, once it is predicted to gain under 4 meV more in the first or 8 meV in the second, and that gain is counted. One that runs out of steps may have up to 50 meV left. The size correction (after Kumagai and Oba) uses a static permittivity of 22 to 24 by axis.", "H₂ is taken as no richer than at 1000 K and 1 bar, and all else is at 0 K.", "Only its likeliest places were calculated, so a lower one may have been missed. Only the nearest neighbours are listed, so longer bonds may be left out."], "caution": "Some of these results are doubtful; see the notes after them.", "values": {"host_band_gap_eV": 1.4, "stable_charges": [1, -1], "transition_levels": [{"charges": "+1/-1", "above_valence_band_eV": 1.18, "below_conduction_band_eV": 0.22}], "formation_energy_with_fermi_level_at_valence_band_top_eV": {"+1": 0.69, "-1": 3.06}, "formation_energy_with_fermi_level_in_mid_gap_eV": 1.39, "growth_for_these_energies": {"favours_the_defect": "most", "chemical_potentials_from_elements_at_0_K_eV": {"H": -0.71}, "in_equilibrium_with": ["H₂ gas at 1000 K and 1 bar"]}}, "structure": {"cell": {"a": 6.67, "b": 11.542, "c": 6.666, "beta": 109.55}, "sites": [["Sc", "2a", 0, 0, 0], ["Sc", "2d", 0, 0.5, 0.5], ["Sc", "4g", 0, 0.3339, 0], ["Se", "4i", 0.2565, 0, 0.7514], ["Se", "8j", 0.2487, 0.3362, 0.7553]], "relaxed_in": "r²SCAN", "starting_structure": "a calculated one from the Alexandria database"}, "ground_state": {"method": "r²SCAN", "program": "our DFT code", "energy_above_hull_meV_per_atom": 0, "magnetic_order": "none"}, "notes_on_the_results": {"notes": ["Aligned by the mean electrostatic potential, HSE06's valence-band top lies 0.20 eV below r²SCAN's, and its conduction-band bottom 0.27 eV above r²SCAN's, whose gap is 0.94 eV with the supercell's settings. Unless it is said below, a deep level stays put while those edges move, so its depth changes by that edge's shift.", "The level (+1/−1) takes more than one electron at once (negative U), and there the charge 0 lies 0.21 eV higher by a hydrogen-like estimate.", "At a charge of +1, it has 1 Se at 1.53 Å. At a charge of −1, it has 2 Sc at 1.87 Å.", "Another form of this crystal is 2 meV per atom lower, so this one may be unstable to a distortion that this supercell can't hold.", "The remaining notes are on the crystal's structure and ground state.", "At its size, the gap in r²SCAN is typically 20 to 40% too narrow, by our tests, and can be under half the real one."]}, "run_times": {"this_property": ["Our DFT code, r²SCAN single point (10 atoms, 36 k-points): 6 s on 4 vCPUs (AMD EPYC).", "Our DFT code, HSE06 single point (10 atoms, 4×4×4 k-mesh): 45 s on 16 vCPUs (AMD EPYC).", "Our DFT code, r²SCAN single point with band energies (10 atoms, 84 k-points, bands at 4 k-points): 13 s on 4 vCPUs (AMD EPYC).", "Our DFT code, r²SCAN DFPT Γ-point phonons, permittivity and Born charges with their ground state (10 atoms, 4×4×4 k-mesh, 6×6×6 k-mesh for the density and further k-points of its own for the field's response): 92 s on 16 vCPUs (AMD EPYC).", "pydefect, finite-size charge corrections, 12 runs: 2 to 3 s each on 4 vCPUs (AMD EPYC), summing to 29 s.", "Its runs, timed or not, include those on the perfect crystal, and any on an element, but not those behind its hull of competing phases."]}}